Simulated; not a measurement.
{"film": "amorphous Ga–Zn oxide (Ga:Zn = 1:5)", "defect": "an oxygen vacancy", "method": "Plane-wave PAW DFT in VASP 6.6.1, with the potentials In_d, Ga_d_GW, Zn, O and H, at 450 eV, in a periodic amorphous cell of about 72 metal atoms, made self-consistent at the one k-point (¼, ¼, ¼). Each run begins with a rough one in PBEsol, which in a charged cell gives a BRMIX warning, as it starts from neutral atoms. Every run is a single point at a structure that r²SCAN relaxed in our DFT code, in a cell that a learned potential had quenched. A defect's structure is a minimum from a search about one site. It needn't be the lowest there, nor its charge the stable one. The cell has one defect for about 100 O, and a uniform background cancels any charge. Its O are matched to the perfect film's by the least movement, which also names any vacant site, and a distance from the defect is from the nearest of that site and its H. r²SCAN and LAK are meta-GGAs, and HSE06 is a screened hybrid. A hyperfine coupling, as ESR or ENDOR sees it, is between the cell's one unpaired electron and a nucleus, with the atoms at rest, scalar relativity and no spin–orbit coupling. It has an isotropic (Fermi contact) part and a dipolar one, and its principal values include both. The core's polarisation is included for O, and left out for the metals. The nuclear g-factors are 5.586 for ¹H, −0.758 for ¹⁷O, 1.231 for ¹¹⁵In, 1.344 for ⁶⁹Ga and 0.350 for ⁶⁷Zn, from PySCF's table. An atom's spin is that within its own sphere, so the atoms' spins add up to less than one, and H's small sphere holds only about 37% of a neutral H atom's. The spread is the share of the atoms over which the spin lies, by the participation ratio of their spins' sizes. The pattern's standard deviation is that in field of all the ESR lines together, resolved splittings included, from the couplings of all the cell's In, Ga and H, taken as those isotopes, over all directions, at a g of 2 and in a much greater field. It isn't one line's width, and where one nucleus gives most of it, ESR may see separate lines. In, Ga and Zn count as bonded to O within 2.65, 2.35 and 2.5 Å, and to H within 2.45, 2.2 and 2.25, and H to O within 1.3.", "film's_making": "The film is modelled by 7 cubic, periodic and stoichiometric cells of 150 atoms, with no surface and no hydrogen of their own. A learned potential cooled each from a melt, at 30 K/ps from 1,900 to 700 K, at no pressure. Most compositions were cooled more slowly, but those like this one then tend to crystallise. 1 more of this film's cells was dropped for beginning to crystallise. r²SCAN relaxed the cells to zero pressure, though a cube keeps a shear stress of about 1 GPa, and aged them: it put a vacancy (neutral, and +2) or a proton at each O, or a hydride beside each metal atom, relaxed, undid that and relaxed again, and kept any form that was over 0.04 eV lower with no O–O or metal–metal bond. A wider search can still find lower ones. A sputtered or ALD film isn't made so, and its structure may differ.", "known_errors": "Such a form is almost never the stable one, and many sites have none. Of about 2,100, 99% lay over the mean of the two neighbouring charges in HSE06, and a neutral H atom by 1.7 to 3.2 eV. In eight small radicals in r²SCAN, each element's largest principal values were on average within 3% of those of PySCF with all electrons. In another, whose spin lies in a p orbital of O, r²SCAN's isotropic part there was 50% too large, and HSE06's 4%. At a Zn with spin in its d shell, the core's term that is left out can exceed the isotropic coupling. In six defects' cells in r²SCAN, four k-points moved the largest isotropic coupling by at most 3%, though in three the gap closed, so a larger cell, which wasn't tried, might not hold the electron so. LAK's and HSE06's values are at r²SCAN's structure, and would differ at their own. No second code has repeated a film.", "lab_check": "Against the largest principal values at ten nuclei, of interstitial Zn in ZnSe, H in CaF₂, muonium in MgO and the radicals ZnH, GaO and InO, HSE06's median miss was 5%, with eight within 30%, which passes our bars of 15% and three quarters. r²SCAN's was 5%, and LAK's 6%. But the only Ga and In among them, in GaO and InO, were 46 and 68% too small in HSE06, 30 and 44% in r²SCAN, and 10 and 12% in LAK. We found no measured coupling of a vacancy, or in a film.", "series": "Hyperfine couplings: oxygen vacancies in amorphous Ga–Zn oxide (Ga:Zn = 1:5)", "cell": {"name": "cell 4, site 141, from a later search", "atoms_with_no_defect": "Ga12 Zn60 O78", "side_Å": 12.46, "film's_density_g/cm³": 5.27}, "charge": "+1", "metals_about_the_vacant_site_in_the_perfect_film": "GaZn2", "atoms_within_4_Å_of_the_defect_or_described_below,_by_their_numbers_in_this_cell,_xyz_in_Å": "the vacant site: 0.00 0.00 0.00; Zn 67: -0.94 -1.16 0.14; Zn 60: 1.13 0.02 1.40; O 139: 2.06 1.13 0.09; O 122: -1.60 2.01 0.62; O 86: -0.95 -2.14 -1.51; Ga 3: -1.86 1.90 -1.18; O 90: -2.72 -0.89 0.66; O 146: 0.42 -1.38 2.57; Zn 68: 1.16 2.75 -0.53; O 140: -2.00 0.49 -2.40; O 89: -0.30 2.46 -1.99; Zn 47: 0.50 -1.85 -2.90; Zn 12: -3.05 0.85 1.57; O 147: 0.94 -0.06 -3.51; Ga 11: -0.35 1.21 -3.46; O 145: 2.29 0.84 2.89; Zn 56: -0.81 -0.42 3.73; Zn 51: -2.25 -1.49 -2.88; Ga 5: 1.20 -2.72 3.62; Ga 4: -4.27 -1.69 1.18", "about_this_form": ["In r²SCAN this form's highest filled level lies over the conduction edge or within 0.6 eV of it, so in a larger cell the band may take its electrons."], "electrons": "one more than O²⁻, OH⁻, H⁻ and H₂ need", "spin's_spread": {"r²SCAN": 0.056, "LAK": 0.054, "HSE06": 0.044}, "atom_with_the_most_spin_in_its_sphere": {"r²SCAN": "Zn 67", "LAK": "Zn 67", "HSE06": "Zn 67"}, "nuclei,_which_are_any_H_and_the_atoms_with_the_most_spin_or_contact_density": [{"nucleus": "⁶⁷Zn of atom 67", "neighbours": "O at 1.88 and 1.92 Å; nearest metal Zn at 2.70 Å", "from_the_defect_Å": 1.5, "in_the_perfect_film": "O at 1.90, 1.92, 1.98 and 2.34 Å; nearest metal Ga at 2.99 Å", "moved_from_there_Å": 0.56, "spin_in_s,_p_and_d": {"r²SCAN": "0.103 0.060 0.000", "LAK": "0.109 0.064 -0.002", "HSE06": "0.114 0.063 0.001"}, "isotropic_coupling_MHz": {"r²SCAN": 476, "LAK": 481, "HSE06": 511}, "principal_values_MHz": {"r²SCAN": [466, 469, 494], "LAK": [470, 472, 499], "HSE06": [500, 502, 530]}}, {"nucleus": "⁶⁷Zn of atom 60", "neighbours": "O at 1.95, 1.97 and 2.06 Å; nearest metal Zn at 2.70 Å", "from_the_defect_Å": 1.8, "in_the_perfect_film": "O at 1.86, 1.93, 2.08 and 2.21 Å; nearest metal Zn at 2.71 Å", "moved_from_there_Å": 0.28, "spin_in_s,_p_and_d": {"r²SCAN": "0.035 0.025 0.029", "LAK": "0.034 0.025 0.028", "HSE06": "0.041 0.027 0.027"}, "isotropic_coupling_MHz": {"r²SCAN": 159, "LAK": 146, "HSE06": 179}, "principal_values_MHz": {"r²SCAN": [149, 160, 167], "LAK": [137, 147, 155], "HSE06": [169, 179, 189]}}, {"nucleus": "¹⁷O of atom 146", "neighbours_(and_how_many_O_each_metal_has)": "Ga at 1.87 Å (4 O), Zn at 1.95 Å (4 O), Zn at 1.97 Å (3 O)", "from_the_defect_Å": 2.95, "in_the_perfect_film": "Ga at 1.88 Å (4 O), Zn at 1.97 Å (4 O), Zn at 2.21 Å (4 O), Zn at 2.34 Å (4 O)", "moved_from_there_Å": 0.19, "spin_in_s,_p_and_d": {"r²SCAN": "0.017 0.050 0.000", "LAK": "0.017 0.056 0.000", "HSE06": "0.018 0.048 0.000"}, "isotropic_coupling_MHz": {"r²SCAN": -155, "LAK": -155, "HSE06": -165}, "principal_values_MHz": {"r²SCAN": [-145, -146, -174], "LAK": [-146, -146, -173], "HSE06": [-155, -156, -185]}}, {"nucleus": "¹⁷O of atom 139", "neighbours_(and_how_many_O_each_metal_has)": "Zn at 1.95 Å (3 O), Zn at 1.96 Å (4 O), Zn at 2.10 Å (4 O), Zn at 2.17 Å (5 O)", "from_the_defect_Å": 2.36, "in_the_perfect_film": "Zn at 1.93 Å (4 O), Zn at 2.01 Å (5 O), Zn at 2.04 Å (4 O), Zn at 2.08 Å (4 O)", "moved_from_there_Å": 0.47, "spin_in_s,_p_and_d": {"r²SCAN": "0.007 0.056 0.000", "LAK": "0.007 0.062 0.000", "HSE06": "0.008 0.052 0.000"}, "isotropic_coupling_MHz": {"r²SCAN": -65.4, "LAK": -67.2, "HSE06": -66.5}, "principal_values_MHz": {"r²SCAN": [-54.6, -54.8, -86.8], "LAK": [-56.4, -56.8, -88.3], "HSE06": [-56.1, -56.4, -87.1]}}, {"nucleus": "⁶⁹Ga of atom 5", "neighbours": "O at 1.84, 1.86, 1.86 and 1.87 Å; nearest metal Zn at 3.00 Å", "from_the_defect_Å": 4.69, "in_the_perfect_film": "O at 1.84, 1.86, 1.88 and 1.88 Å; nearest metal Zn at 2.95 Å", "moved_from_there_Å": 0.11, "spin_in_s,_p_and_d": {"r²SCAN": "0.009 0.009 0.001", "LAK": "0.009 0.009 0.001", "HSE06": "0.009 0.009 0.001"}, "isotropic_coupling_MHz": {"r²SCAN": 182, "LAK": 167, "HSE06": 169}, "principal_values_MHz": {"r²SCAN": [176, 176, 194], "LAK": [161, 161, 180], "HSE06": [162, 163, 182]}}, {"nucleus": "⁶⁹Ga of atom 4", "neighbours": "O at 1.81, 1.84, 1.87 and 1.89 Å; nearest metal Zn at 2.84 Å", "from_the_defect_Å": 4.74, "in_the_perfect_film": "O at 1.79, 1.84, 1.87 and 1.89 Å; nearest metal Zn at 2.82 Å", "moved_from_there_Å": 0.07, "spin_in_s,_p_and_d": {"r²SCAN": "0.004 0.003 0.000", "LAK": "0.004 0.003 0.001", "HSE06": "0.004 0.003 0.000"}, "isotropic_coupling_MHz": {"r²SCAN": 74.4, "LAK": 67.7, "HSE06": 70.1}, "principal_values_MHz": {"r²SCAN": [72.1, 72.2, 78.8], "LAK": [65.3, 65.4, 72.5], "HSE06": [67.8, 67.8, 74.8]}}], "ESR_pattern's_standard_deviation_mT": {"whole": {"r²SCAN": 7.9, "LAK": 7.3, "HSE06": 7.4}, "without_the_nucleus_that_adds_most": {"r²SCAN": 3.2, "LAK": 2.8, "HSE06": 2.9}}, "run_times": ["r²SCAN single point with spin, and hyperfine couplings, in VASP (149 atoms): 1,450 s on 16 vCPUs (AMD EPYC).", "LAK single point with spin, and hyperfine couplings, in VASP (149 atoms): 1,697 s on 16 vCPUs (AMD EPYC).", "HSE06 single point with spin, and hyperfine couplings, in VASP (149 atoms): 1,693 s on 32 vCPUs (AMD EPYC)."]}